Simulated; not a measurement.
{"formula": "NaHoSe2", "space_group": "R-3m", "property": "band gap", "method": {"name": "HSE06, without phonons or spin–orbit coupling", "program": "our DFT code", "known_error": "In our tests on six semiconductors with 4f electrons in the core, HSE06's gap was narrower than the measured one, mostly an edge of absorption, by 0.35 eV on average and by up to 0.6."}, "notes": ["Real 4f levels can lie within the gap, and absorb light below it.", "Coordinates of k are in the reciprocal axes of the conventional cell.", "The remaining notes are on the crystal's structure and ground state.", "Ho is calculated as trivalent, with its 4f electrons held in the core, so their moment and levels are left out. Its PAW file is pslibrary's, regenerated with an added f projector that was set by agreement with VASP."], "structure": {"cell": {"a": 4.085, "c": 20.578}, "sites": [["Na", "3a", 0, 0, 0], ["Ho", "3b", 0, 0, 0.5], ["Se", "6c", 0, 0, 0.2439]], "relaxed_in": "r²SCAN+rVV10", "starting_structure": "a calculated one from the Materials Project"}, "values": {"band_gap_eV": 2.64, "gap_type": "indirect", "valence_top_at": "Γ", "conduction_bottom_at": "zone-boundary point k = (0, 0.5, 1)", "least_direct_gap_eV": 3.71, "least_direct_gap_at": "zone-boundary point k = (0, 0.5, 1)"}, "ground_state": {"method": "r²SCAN+rVV10", "program": "our DFT code", "energy_above_hull_meV_per_atom": 0, "band_gap_eV": 2.2, "magnetic_order_without_4f_moments": "none"}, "run_times": {"this_property": ["Our DFT code, HSE06 single point with band energies (4 atoms, 108 k-points, bands at 2 k-points): 19 s on 16 vCPUs (AMD EPYC)."]}}